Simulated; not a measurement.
{"formula": "C11H12O5S", "space_group": "P-1", "property": "band gap under pressure", "method": {"name": "r²SCAN+rVV10, from cells of slightly less and more volume with the shape and atoms relaxed, at 0 K", "program": "dft", "known_error": "In our tests of r²SCAN on nine mostly stiff crystals without moments, the gap's dE/d ln V was on average 1.0 eV from the measured one and its dE/dP 7 meV per GPa, though a soft crystal's error per GPa can be many times that."}, "notes": ["Its molecules, chains or layers are only weakly bound to one another, so the modulus, and any slope per GPa, is rough.", "The remaining notes are on the crystal's structure and ground state.", "In a crystal of molecules, the gap in r²SCAN+rVV10 was typically 35 to 45% narrower than by G₀W₀ in our tests."], "caution": "Some of these results are doubtful; see the notes after them.", "structure": {"cell": {"a": 5.074, "b": 10.367, "c": 10.84, "alpha": 97.56, "beta": 102.26, "gamma": 101.93}, "sites": [["C", "2i", 0.0345, 0.2025, 0.4239], ["C", "2i", 0.0449, 0.7199, 0.6816], ["C", "2i", 0.1232, 0.5051, 0.8255], ["C", "2i", 0.1292, 0.0518, 0.869], ["C", "2i", 0.1579, 0.4059, 0.8972], ["C", "2i", 0.2078, 0.883, 0.5437], ["C", "2i", 0.2121, 0.6234, 0.6452], ["C", "2i", 0.2545, 0.5199, 0.7256], ["C", "2i", 0.3284, 0.323, 0.8697], ["C", "2i", 0.4255, 0.4356, 0.6993], ["C", "2i", 0.463, 0.3366, 0.7711], ["H", "2i", -0.0083, 0.5705, 0.8467], ["H", "2i", 0.0791, 0.9317, 0.1415], ["H", "2i", 0.0514, 0.3902, 0.9724], ["H", "2i", 0.144, 0.3325, 0.296], ["H", "2i", 0.1641, 0.2697, 0.5108], ["H", "2i", 0.1588, 0.1358, 0.3927], ["H", "2i", 0.154, 0.9699, 0.9208], ["H", "2i", 0.1691, 0.786, 0.7716], ["H", "2i", 0.1825, 0.0336, 0.7771], ["H", "2i", 0.3413, 0.9501, 0.4062], ["H", "2i", 0.4041, 0.7289, 0.2488], ["H", "2i", 0.4736, 0.5527, 0.3787], ["O", "2i", 0.1746, 0.8863, 0.4206], ["O", "2i", 0.2975, 0.2315, 0.0819], ["O", "2i", 0.3124, 0.6306, 0.5526], ["O", "2i", 0.3507, 0.8228, 0.0318], ["O", "2i", 0.4146, 0.9499, 0.6264], ["S", "2i", 0.372, 0.1964, 0.9625]], "relaxed_in": "r²SCAN+rVV10", "starting_structure": "a measured one from the Crystallography Open Database"}, "values": {"gap_slope_with_pressure_meV_per_GPa": -70.2, "gap_slope_with_log_volume_eV": 0.94, "least_direct_gap_slope_with_log_volume_eV": 0.75, "hydrostatic_bulk_modulus_GPa": 13.4}, "ground_state": {"method": "r²SCAN+rVV10", "program": "dft", "energy_above_hull_meV_per_atom": 195, "band_gap_eV": 3.07, "magnetic_order": "none"}, "notes_on_the_results": {"notes": ["With 2% less and more volume (steps of 0.02 in ln V), and the shape and atoms relaxed, the pressure changes by +0.29 and −0.25 GPa, which is a bulk modulus of 13.4 GPa. Each 1% of volume changes a by 0.38%, b by 0.14% and c by 0.34%, and the angles too.", "The r²SCAN+rVV10 gap changes by −19 meV when squeezed and by +19 meV when stretched, so dE/d ln V is 0.94 eV and dE/dP is −70.2 meV per GPa.", "The least direct gap changes by −15 meV when squeezed and by +14 meV when stretched, so its dE/d ln V is 0.75 eV and its dE/dP is −55.6 meV per GPa.", "A slope of under 1 eV in the volume is within the method's error, so even its sign is unsure.", "The remaining notes are on the crystal's structure and ground state.", "Its volume ends 5% smaller than in the measured structure from which it began. The calculation leaves out thermal and zero-point expansion."]}, "run_times": {"this_property": ["r²SCAN+rVV10 relaxation in a fixed cell, 11 runs (58 atoms, 84 k-points): from 44 s (1 step) to 2.5 min (11 steps) on 16 vCPUs (Intel Xeon), summing to 18 min.", "r²SCAN+rVV10 single point with band energies, 3 runs (58 atoms, 20 k-points, bands at 35 k-points): 14 to 18 s each on 16 vCPUs (Intel Xeon), summing to 47 s.", "Together these used 5.1 vCPU-hours."]}}